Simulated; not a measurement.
{"formula": "Nb2Mn3Si", "space_group": "P6_3/mmc", "property": "magnetic moments under pressure", "method": {"name": "r²SCAN, from cells of slightly less and more volume with the shape and atoms relaxed, at 0 K", "program": "dft", "known_error": "In our tests of r²SCAN on three strongly magnetic metals, the net moment's fall with pressure was within 12% of the measured one in two of them, but three times too small in YFe₂, and in 29 crystals whose d ln m/d ln V was 1 or more, another meta-GGA found no magnetic order in half, and typically differed by a factor of two in the rest."}, "notes": ["r²SCAN can give V, Cr or Mn moments that are too large, or that the real metal lacks, and may then make it far too soft. In one test, on ten metals in which a third or more of the atoms were of those elements and had at least 1 μB, three bulk moduli were 24 to 43% below the measured ones, and the rest within 18%.", "The remaining notes are on the crystal's structure and ground state.", "r²SCAN can give a metal moments that are too large, or that the real one lacks, and can choose the wrong order."], "caution": "The crystal's structure or ground state is in some doubt; see the notes after the results.", "values": {"log_moment_slope_with_log_volume": 2.26, "hydrostatic_bulk_modulus_GPa": 179}, "structure": {"cell": {"a": 4.908, "c": 7.86}, "sites": [["Nb", "4f", "1/3", "2/3", 0.0638], ["Mn", "6h", 0.8298, 0.6596, 0.25], ["Si", "2a", 0, 0, 0]], "relaxed_in": "r²SCAN", "starting_structure": "a calculated one, made by putting other elements into a structure from the Materials Project or the Crystallography Open Database and relaxing it with the learned potential PET-OMat"}, "ground_state": {"method": "r²SCAN", "program": "dft", "energy_above_hull_meV_per_atom": 21, "magnetic_order": "antiferromagnetic", "kind_of_order_is_decided_in_this_method": false}, "notes_on_the_results": {"notes": ["With 2% less and more volume (steps of 0.02 in ln V), and the shape and atoms relaxed, in the same magnetic order, the pressure changes by +3.78 and −3.38 GPa, which is a bulk modulus of 179 GPa. Each 1% of volume changes a by 0.35% and c by 0.30%.", "The integral of the spin density's size, which is 1.28 μB per atom, changes by −4.44% when squeezed and by +4.59% when stretched, so d ln m/d ln V is 2.26.", "The remaining notes are on the crystal's structure and ground state.", "The magnetic order is undecided, since the lowest states are too close to rank with confidence."]}, "run_times": {"this_property": ["r²SCAN relaxation in a fixed cell, 5 runs (12 atoms, 700 k-points, spin-polarised): from 23 s (1 step) to 34 s (3 steps) on 16 vCPUs, summing to 2.5 min."]}}